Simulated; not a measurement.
{"formula": "K3Ce3HgSe8", "space_group": "C2/m", "property": "plasma frequency and Fermi velocity", "method": {"name": "r²SCAN+rVV10", "program": "The DFT code and BoltzTraP2 26.3.1", "known_error": "In our tests on 28 metals, its plasma frequencies missed the measured ones by 13% in the median and were mostly too high, most of all in the magnets Fe and FeSn, at 1.7 and 2.6 times the measured."}, "notes": ["BoltzTraP2 interpolated the bands from 962 irreducible k-points. The sums over the Fermi surface are at 300 K, without spin–orbit coupling. The plasma frequency is Drude's, unscreened. All electrons are taken to have one mean free path λ, which isn't calculated. Correlations that make electrons heavier are left out.", "These are the figures of the magnetic order that is given, and can change much with that order.", "Where Ce's 4f states lie at the Fermi level, their correlation can make the real velocity and plasma frequency far lower.", "The remaining notes are on the crystal's structure and ground state.", "r²SCAN leaves the 4f electron of trivalent Ce at the Fermi level, which can make an insulator a metal. A partly filled 4f shell has several states in r²SCAN, and a calculation can end in one that is up to 0.1 eV per atom above the lowest.", "r²SCAN+rVV10 can give a metal moments that are too large, or that the real one lacks, and can choose the wrong order."], "caution": "Some of these results are doubtful; see the notes after them.", "structure": {"cell": {"a": 14.206, "b": 8.776, "c": 8.814, "beta": 121.29}, "sites": [["K", "2a", 0, 0, 0], ["K", "4e", 0.25, 0.25, 0], ["Ce", "2d", 0, 0.5, 0.5], ["Ce", "4f", 0.25, 0.25, 0.5], ["Hg", "2c", 0, 0, 0.5], ["Se", "4i", 0.2126, 0, 0.6921], ["Se", "4i", 0.2617, 0, 0.2874], ["Se", "8j", 0.0187, 0.2794, 0.281]], "relaxed_in": "r²SCAN+rVV10", "starting_structure": "a calculated one from the Alexandria database"}, "values": {"plasma_frequency_eV": 0.08, "rms_fermi_velocity_1e5_m_per_s": 0.08, "resistivity_times_mean_free_path_1e-16_ohm_m2": 641, "lowest_plasma_frequency_eV": 0.01, "highest_plasma_frequency_eV": 0.14, "resistivity_times_mean_free_path_along_best_axis_1e-16_ohm_m2": 226, "resistivity_times_mean_free_path_along_worst_axis_1e-16_ohm_m2": null, "spin_polarisation_of_current_percent": 100}, "ground_state": {"method": "r²SCAN+rVV10", "program": "dft", "energy_above_hull_meV_per_atom": 85, "magnetic_order": "ferromagnetic", "kind_of_order_is_decided_in_this_method": false}, "notes_on_the_results": {"notes": ["The plasma frequency is 0.14 eV along b, 0.03 along a and 0.01 normal to the ab plane, with a root mean square of 0.08.", "The resistivity times λ is 226 × 10⁻¹⁶ Ω m² along b, 4200 along a and 44000 normal to the ab plane, with a harmonic mean of 641. A product of over 999 isn't given as a value, since it is only rough, and the k-mesh's noise can make it far too low.", "The mean plasma frequency is 0.08 eV for the majority spin and 0.00 eV for the minority spin, which add in squares. In these sums the two spins have 1.22 and 0.00 states per eV and atom. With one relaxation time, the current's spin polarisation is 100%, in favour of the majority spin.", "A plasma frequency under 0.2 eV may be mostly the k-mesh's noise.", "The remaining notes are on the crystal's structure and ground state.", "The magnetic order is undecided, since the lowest states are too close to rank with confidence.", "The ground state's Fermi level lies less than 0.1 eV below a gap of about 0.4 eV, with 1 hole between them for every 15 atoms."]}, "run_times": {"this_property": ["r²SCAN+rVV10 single point with band energies, 8 runs (15 atoms, 192 k-points, spin-polarised): from 79 s (bands at 55 k-points) to 3.4 min (bands at 481 k-points) on 16 vCPUs, summing to 20 min.", "BoltzTraP2, band interpolation and Boltzmann transport, 4 runs (15 atoms, 11 bands): from 5 s (55 irreducible k-points) to 9 s (962 irreducible k-points) on 4 vCPUs (Intel Xeon), summing to 25 s.", "Together these used 5.3 vCPU-hours."]}}